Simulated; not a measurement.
{"formula": "Fe14ZnSi", "space_group": "P4/mmm", "property": "magnetic moments under pressure", "method": {"name": "r²SCAN, from cells of slightly less and more volume with the shape and atoms relaxed, at 0 K", "program": "dft", "known_error": "In our tests of r²SCAN on three strongly magnetic metals, the net moment's fall with pressure was within 12% of the measured one in two of them, but three times too small in YFe₂, and in 29 crystals whose d ln m/d ln V was 1 or more, another meta-GGA found no magnetic order in half, and typically differed by a factor of two in the rest."}, "notes": ["The remaining notes are on the crystal's structure and ground state.", "r²SCAN puts the magnetic metals Cr, Fe and Co too low in energy beside many of their compounds, so one that has been made can seem unstable, most of all where that element is among its competing phases.", "r²SCAN can give a metal moments that are too large, or that the real one lacks, and can choose the wrong order."], "caution": "Some of these results are doubtful; see the notes after them.", "values": {"log_moment_slope_with_log_volume": 0.73, "hydrostatic_bulk_modulus_GPa": 163}, "structure": {"cell": {"a": 5.744, "c": 5.676}, "sites": [["Fe", "1a", 0, 0, 0], ["Fe", "1c", 0.5, 0.5, 0], ["Fe", "2e", 0, 0.5, 0.5], ["Fe", "2f", 0, 0.5, 0], ["Fe", "8r", 0.2515, 0.2515, 0.2467], ["Zn", "1b", 0, 0, 0.5], ["Si", "1d", 0.5, 0.5, 0.5]], "relaxed_in": "r²SCAN", "starting_structure": "a calculated one from the Alexandria database"}, "ground_state": {"method": "r²SCAN", "program": "dft", "energy_above_hull_meV_per_atom": 16, "magnetic_order": "ferromagnetic"}, "notes_on_the_results": {"notes": ["With 2% less and more volume (steps of 0.02 in ln V), and the shape and atoms relaxed, in the same magnetic order, the pressure changes by +3.49 and −3.02 GPa, which is a bulk modulus of 163 GPa. Each 1% of volume changes a by 0.33% and c by 0.34%.", "The integral of the spin density's size, which is 2.51 μB per atom, changes by −1.39% when squeezed and by +1.55% when stretched, so d ln m/d ln V is 0.73. The net moment changes by −0.444 and +0.536 μB per formula unit.", "Its elastic constants give a hydrostatic bulk modulus of 172 GPa instead, so the modulus and any slopes are rough."]}, "run_times": {"this_property": ["r²SCAN relaxation in a fixed cell, 5 runs (16 atoms, 432 k-points, spin-polarised): from 16 s (2 steps) to 49 s (3 steps) on 16 vCPUs, summing to 2.2 min."]}}